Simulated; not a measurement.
{"material": "amorphous GeO₂", "defect": "Zr in place of Ge", "method": "These results are calculated by density functional theory, in the hybrid HSE06 unless a key names another functional. The film is modelled by 6 periodic cells, with no surface, which were chosen from 11 for a low energy and a wide gap. First the learned potential PET-MAD-S 1.6 quenched them from the melt at about 60 K/ps, with springs to keep hot anions from pairing. r²SCAN then aged each by keeping whichever of over 100 local disturbances lowered it, and r²SCAN+rVV10 relaxed it to zero stress. Plain r²SCAN then relaxed its atoms once more. Each site is a random Ge atom of a cell. The film only relaxes about the defect, and isn't melted or annealed with it, so an impurity that was there during growth may be bonded otherwise. Our plane-wave PAW DFT code relaxed each charge at fixed volume and spin, first in r²SCAN (500 eV) from distorted starts and from the neighbouring charges' structures, and then in HSE06 (450 eV) from the best of those, at the k-point (¼, ¼, ¼), with Γ too for the band edges. Spin–orbit coupling and zero-point motion are left out. Charged cells have Kumagai and Oba's correction, and vertical levels that of Gake et al., both in our own code, with the film's dielectric constants from perturbation theory in r²SCAN, at Γ in one to three of its cells.", "known_error": "In our tests, mostly on vacancies, H and main-group guests in oxides and nitrides, a site's thermodynamic level in HSE06 moved by 0.05 eV in VASP at the same structures (root mean square), by 0.2 in a cell four times as large, and by 0.2 with 60% more starts, which moved a mean of six sites by 0.1. Most hardly moved, and a few by 1 eV or more. Those starts moved HSE06's vertical levels by 0.4 eV, and formation energies in both HSE06 and r²SCAN by 0.2, apart from two sites in Si₃N₄. Where we compared them, HSE06's gaps of such cells lay from about 1.5 eV under measured ones (SiO₂ and AlN) to about 1 over (Nb₂O₅), so whether a level near an edge is in a real film's gap isn't settled.", "check_against_measurements": "In HSE06, eleven vertical levels in amorphous oxides were 0.9 eV from measured absorption, photoemission and detrapping energies (root mean square), which misses our bar of 0.6, though an absorption also has the attraction that these leave out. The error in a change was 1.2 eV, against 2.1 for predicting none. HSE06's thermodynamic levels in two silicate glasses failed against redox potentials in melts: under 80% of pairs were in order, and changes were worse than predicting none. A melt compensates each charge and these cells don't, and the errors follow the defect's charge, by about 1 eV for each unit.", "definitions": "A level is the Fermi level at which two relaxed charges are equal in energy, whatever barrier lies between them. A vertical level keeps the atoms of its first charge, and has no attraction between electron and hole. Each method's edges are its own highest filled and lowest empty levels of the same cell with nothing added. They can be tail states, and they and the film's own traps can lie on the miscoordinated atoms that a fast quench leaves. U is the level at which a charge gains an electron less that at which it loses one. It is given only at sites where every carrier is on or beside the defect, and the spin on the Zr changes in both steps with no bond between anions made or broken, so its mean needn't be the difference of the mean levels. A carrier counts as spread if under about half of it lies in a sphere of 15 atoms' volume. So small a cell can't hold a shallow, hydrogen-like state. A state with no unpaired electron is spin-restricted. Each method has its own state of each charge, which is the lowest that it found, except that one with a spread carrier has to be 0.7 eV lower to count, and one with a carrier trapped elsewhere 0.5 eV. Charges that weren't tried can be lower, as the film itself can trap further carriers. A bond is any contact within 0.45 Å of the covalent radii's sum that no third atom bridges at over 80°. Formation energies have the Fermi level at the method's own valence edge, and exchange atoms with ω-Zr and Ge. They leave out what the glass itself gained, where undoing the defect shows a gain. If the Zr held all the change, its formal valence would be the charge plus 4. An atom's spin or share is that in its Voronoi cell.", "charges_tried": ["+1", "0", "−1"], "site": "1 of 6", "place_angstrom": [1.44, 3.83, 12.11], "bonds_of_the_Ge_that_was_there_in_r2scan": "O at 1.75, O at 1.75, O at 1.75, O at 1.75 Å", "the_host_cells_atoms_by_number_of_bonds_in_r2scan": {"Ge": {"4": 36}, "O": {"2": 72}}, "structure_before_relaxing_made_from_the_r2scan_host": {"lattice_angstrom": [[11.444, -0.068, -0.373], [-0.068, 12.42, 0.459], [-0.373, 0.459, 12.699]], "positions_angstrom": {"Ge1": [3.76, 1.46, 8.54], "Ge2": [0.64, 10.19, 10.14], "Ge3": [9.76, 11.11, 5.65], "Ge4": [7.08, 12.01, 9.67], "Ge5": [5.91, 4.74, 8.58], "Ge6": [6.96, 0.12, 1.42], "Ge7": [3.32, 8.8, 7.38], "Ge8": [0.88, 7.41, 3.14], "Ge9": [10.49, 8.45, 7.55], "Ge10": [5.76, 1.45, 11.22], "Ge11": [6.03, 5.96, 5.7], "Ge12": [4.54, 4.21, 11.34], "Ge13": [0.27, 11.69, 3.42], "Ge14": [8.16, 3.76, 5.12], "Ge15": [4.86, 7.42, 12.42], "Ge16": [2.68, 9.98, 2.54], "Ge17": [5.54, 9.24, 9.69], "Ge18": [11.09, 4.19, 6.23], "Ge19": [-0.17, 1.21, 6.78], "Ge20": [9.24, 10.26, 10.93], "Ge21": [9.39, 7.96, 2.38], "Ge22": [6.57, 2.08, 7.36], "Ge23": [7.41, 10.18, 3.67], "Ge24": [11.04, 1.77, 0.88], "Ge25": [1.26, 6.89, 6.11], "Ge26": [7.54, 7.35, 8.1], "Ge27": [8.21, 2.91, 2.11], "Ge28": [0.89, 6.27, 0.23], "Ge29": [9.81, 11.58, 0.73], "Ge30": [2.2, 9.34, 12.5], "Ge31": [4.9, 8.51, 4.62], "Ge32": [7.41, 5.89, 1.35], "Ge33": [0.74, 2.91, 9.08], "Ge34": [9.13, 7.42, 12.09], "Ge35": [1.94, 11.64, 7.79], "O36": [2.0, 11.35, 3.38], "O37": [0.73, 11.54, 9.04], "O38": [10.75, 7.72, 3.42], "O39": [8.85, 8.56, 10.79], "O40": [8.56, 11.0, 12.35], "O41": [9.99, 7.98, 0.74], "O42": [-0.13, 2.69, 5.87], "O43": [2.2, 10.05, 10.9], "O44": [10.34, 1.03, 12.32], "O45": [4.0, 8.82, 8.98], "O46": [7.2, 0.84, 10.44], "O47": [-0.19, 7.68, 6.62], "O48": [9.27, 7.39, 8.2], "O49": [3.12, 3.36, 11.92], "O50": [4.82, 2.18, 7.36], "O51": [8.93, 3.19, 3.67], "O52": [0.53, 3.16, 10.78], "O53": [8.59, 9.48, 2.59], "O54": [8.43, 6.52, 2.62], "O55": [9.79, 12.65, 6.44], "O56": [5.65, 8.4, 11.22], "O57": [6.99, 0.42, 7.7], "O58": [0.75, 5.27, 5.72], "O59": [0.22, 4.37, 8.26], "O60": [11.0, 10.74, 1.7], "O61": [6.97, 1.68, 2.2], "O62": [11.59, 8.7, 8.89], "O63": [5.23, 5.09, 7.0], "O64": [6.9, 4.88, 4.66], "O65": [10.4, 6.26, 11.86], "O66": [4.81, 5.71, 12.12], "O67": [1.22, 12.79, 6.71], "O68": [9.61, 2.77, 1.06], "O69": [6.83, 8.86, 8.59], "O70": [6.88, 6.09, 9.13], "O71": [2.57, 7.23, 7.22], "O72": [4.83, 6.77, 4.71], "O73": [4.55, 9.16, 6.2], "O74": [8.69, -0.15, 1.33], "O75": [0.0, 0.98, 2.76], "O76": [1.9, 7.39, 4.55], "O77": [6.58, 8.83, 4.34], "O78": [4.05, 9.3, 3.34], "O79": [2.1, 10.03, 7.13], "O80": [0.99, 2.8, 0.84], "O81": [7.37, 2.39, 5.86], "O82": [7.71, 6.5, 12.42], "O83": [2.35, 2.47, 8.58], "O84": [0.73, 8.37, 12.38], "O85": [6.99, 3.35, 8.51], "O86": [9.37, 4.56, 6.12], "O87": [4.39, 1.25, 10.16], "O88": [9.79, 9.9, 6.9], "O89": [6.29, 11.24, 2.87], "O90": [8.56, 11.1, 9.56], "O91": [7.15, 7.08, 6.42], "O92": [11.1, 10.93, 4.53], "O93": [5.89, 3.14, 11.66], "O94": [1.48, 8.75, 2.23], "O95": [4.52, 4.48, 9.6], "O96": [3.01, 10.24, 0.84], "O97": [10.94, 10.61, 10.99], "O98": [3.29, 8.02, 12.79], "O99": [8.21, 11.12, 4.89], "O100": [0.92, 6.08, 1.99], "O101": [5.96, 0.07, 0.0], "O102": [3.44, 12.25, 8.41], "O103": [5.73, 10.94, 10.03], "O104": [7.15, 4.21, 1.62], "O105": [1.58, 5.57, 12.19], "O106": [-0.32, 1.65, 8.48], "O107": [6.05, 6.98, 1.27], "Zr108": [1.44, 3.83, 12.11]}}, "gap_in_hse06_ev": 5.41, "gap_in_r2scan_ev": 4.13, "levels": [{"charges": "+1/0", "above_valence_edge_in_hse06_ev": 0.12, "below_conduction_edge_in_hse06_ev": 5.29, "above_valence_edge_in_r2scan_ev": -0.17, "notes_on_hse06": ["Here the spin changes on the atoms beside the Zr, and hardly on the Zr itself."]}, {"charges": "0/−1", "above_valence_edge_in_hse06_ev": null, "below_conduction_edge_in_hse06_ev": null, "notes_on_hse06": ["Here there is no value, as a carrier is spread over the cell at charge −1."]}], "vertical_levels": [{"from_charge": "+1", "to_charge": "0", "above_valence_edge_in_hse06_ev": 1.88, "below_conduction_edge_in_hse06_ev": 3.53}], "states_in_hse06": [{"charge": "+1", "unpaired_electrons": 1, "carriers": "on or beside the defect", "lowest_of_the_charges_tried_at_fermi_levels": "below 0.12 eV", "formation_energy_in_r2scan_ev": -4.81, "correction_included_in_hse06_ev": 0.37, "bonds_of_the_added_Zr": "O at 1.90, O at 1.92, O at 1.92, O at 2.11 Å", "atoms_with_most_spin": [{"atom": "O105", "spin": 0.82, "from_the_added_atom_angstrom": 2.1, "bonds": "Ge at 1.84, Zr at 2.11 Å"}, {"atom": "O65", "spin": 0.1, "from_the_added_atom_angstrom": 3.4, "bonds": "Ge at 1.76, Ge at 1.78 Å"}], "other_minima": [{"uncorrected_energy_over_this_in_hse06_ev": -0.3, "unpaired_electrons": 1, "carriers": "some trapped elsewhere in the film"}], "unpaired_electrons_tried_in_either_method": [1], "starts": {"HSE06": 3, "r²SCAN": 9}, "largest_force_ev_per_angstrom": 0.027, "relaxed_positions_of_atoms_that_moved_over_0.15_angstrom": {"Ge8": [0.88, 7.57, 3.37], "Ge12": [4.71, 4.28, 11.34], "Ge19": [-0.16, 1.19, 6.56], "Ge24": [10.79, 1.7, 1.05], "Ge25": [1.28, 6.87, 6.26], "Ge27": [7.99, 2.89, 2.09], "Ge28": [0.83, 6.66, 0.5], "Ge30": [2.32, 9.47, 12.49], "Ge33": [0.71, 2.84, 8.89], "O36": [1.95, 11.52, 3.28], "O41": [10.1, 7.85, 0.82], "O42": [-0.07, 2.7, 5.7], "O43": [2.21, 10.2, 10.92], "O47": [-0.19, 7.59, 6.78], "O49": [3.22, 3.72, 12.06], "O51": [8.8, 3.19, 3.59], "O52": [0.54, 3.09, 10.59], "O53": [8.48, 9.37, 2.5], "O55": [9.81, 12.64, 6.24], "O56": [5.74, 8.59, 11.27], "O61": [6.78, 1.64, 2.19], "O65": [10.54, 6.33, 11.98], "O66": [5.0, 5.85, 11.97], "O68": [9.36, 2.7, 1.03], "O71": [2.58, 7.2, 7.38], "O73": [4.58, 9.1, 6.34], "O75": [-0.25, 0.9, 2.91], "O76": [1.9, 7.54, 4.76], "O78": [3.97, 9.43, 3.55], "O80": [0.73, 2.75, 1.02], "O84": [0.75, 8.68, 12.56], "O92": [11.14, 10.78, 4.53], "O94": [1.4, 8.92, 2.46], "O96": [3.15, 10.23, 0.94], "O98": [3.29, 8.03, 12.63], "O100": [1.04, 6.27, 2.17], "O104": [6.98, 4.23, 1.59], "O105": [1.42, 5.92, 12.2], "O106": [-0.35, 1.61, 8.26]}}, {"charge": "0", "unpaired_electrons": 0, "lowest_of_the_charges_tried_at_fermi_levels": "above 0.12 eV", "formation_energy_in_r2scan_ev": -4.98, "bonds_of_the_added_Zr": "O at 1.93, O at 1.94, O at 1.95, O at 1.95 Å", "unpaired_electrons_tried_in_either_method": [0], "starts": {"HSE06": 2, "r²SCAN": 7}, "largest_force_ev_per_angstrom": 0.014, "relaxed_positions_of_atoms_that_moved_over_0.15_angstrom": {"Ge8": [0.84, 7.52, 3.24], "Ge12": [4.79, 4.23, 11.36], "Ge24": [10.87, 1.7, 1.06], "Ge28": [0.94, 6.42, 0.34], "O49": [3.43, 3.42, 12.06], "O52": [0.68, 3.13, 10.65], "O53": [8.45, 9.42, 2.55], "O60": [10.88, 10.69, 1.78], "O66": [4.98, 5.79, 12.02], "O68": [9.44, 2.69, 1.04], "O75": [-0.24, 0.88, 2.93], "O80": [0.84, 2.69, 1.07], "O84": [0.78, 8.52, 12.5], "O93": [6.14, 3.13, 11.58], "O94": [1.4, 8.88, 2.37], "O98": [3.37, 8.09, 12.65], "O100": [0.91, 6.21, 2.09], "O105": [1.64, 5.7, 12.38], "Zr108": [1.53, 3.78, 12.26]}}, {"charge": "−1", "unpaired_electrons": 1, "carriers": "some spread over the cell", "bonds_of_the_added_Zr": "O at 1.93, O at 1.94, O at 1.95, O at 1.95 Å", "atoms_with_most_spin": [{"atom": "Ge16", "spin": 0.03, "from_the_added_atom_angstrom": 6.3, "bonds": "O at 1.73, O at 1.73, O at 1.75, O at 1.76 Å"}], "unpaired_electrons_tried_in_either_method": [1], "starts": {"HSE06": 2, "r²SCAN": 8}, "largest_force_ev_per_angstrom": 0.012, "relaxed_positions_of_atoms_that_moved_over_0.15_angstrom": {"Ge8": [0.86, 7.55, 3.23], "Ge12": [4.78, 4.23, 11.37], "Ge24": [10.86, 1.71, 1.05], "Ge27": [8.05, 2.91, 2.09], "Ge28": [0.95, 6.44, 0.33], "O36": [1.94, 11.49, 3.34], "O49": [3.42, 3.42, 12.08], "O52": [0.67, 3.15, 10.64], "O53": [8.45, 9.44, 2.55], "O60": [10.87, 10.71, 1.79], "O61": [6.82, 1.67, 2.2], "O66": [4.96, 5.8, 12.05], "O68": [9.42, 2.71, 1.03], "O75": [-0.26, 0.91, 2.93], "O78": [3.99, 9.39, 3.45], "O80": [0.83, 2.7, 1.06], "O84": [0.78, 8.54, 12.48], "O93": [6.13, 3.13, 11.59], "O94": [1.42, 8.91, 2.36], "O98": [3.36, 8.11, 12.68], "O100": [0.94, 6.23, 2.08], "O105": [1.64, 5.72, 12.37], "Zr108": [1.52, 3.79, 12.26]}}]}